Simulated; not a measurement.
{"formula": "VGe2", "space_group": "Fddd", "property": "Bader charges", "method": {"name": "r²SCAN, with Bader's analysis of the density", "program": "our DFT code", "known_error": "In our tests on over 100 crystals, our DFT code's and VASP's mean charges of an element differed by 0.01 e in the median, and by about 0.3 e at most, in perchlorates, where our DFT code's match a calculation with all the electrons."}, "notes": ["A Bader charge is not an oxidation state: in a salt it's usually smaller, and in an alloy it also counts how the atoms share the space.", "Our own script averages the atoms' charges, and gives any maximum of the density on a bond between two like atoms of a non-metal or metalloid to those atoms.", "Electrons between the atoms, as in an electride, count as an atom's unless the density has a maximum there."], "caution": "The crystal's structure or ground state is in some doubt; see the notes after the results.", "values": {"mean_charges_e": {"V": 0.81, "Ge": -0.41}, "mean_basin_volumes_Å3": {"V": 10.4, "Ge": 18.3}}, "structure": {"origin_choice": 2, "cell": {"a": 5.055, "b": 8.804, "c": 16.947}, "sites": [["V", "16g", 0.125, 0.125, 0.2525], ["Ge", "16f", 0.125, 0.2934, 0.125], ["Ge", "16g", 0.125, 0.125, 0.5422]], "relaxed_in": "r²SCAN", "starting_structure": "a calculated one from the Alexandria database"}, "ground_state": {"method": "r²SCAN", "program": "our DFT code", "energy_above_hull_meV_per_atom": 132, "magnetic_order": "ferromagnetic", "kind_of_order_is_decided_in_this_method": false}, "notes_on_the_results": {"notes": ["The remaining notes are on the crystal's structure and ground state.", "Another structure of this formula, one from the Materials Project in space group P6_222, lies 37 meV per atom below the crystal.", "The magnetic order is undecided, since the lowest states are too close to rank with confidence. DFT often gives a metal weak moments that the real one lacks, so this one's may not be real."]}, "run_times": {"this_property": ["Our DFT code, r²SCAN single point with Bader charges (12 atoms, 480 k-points, spin-polarised): 40 s on 16 vCPUs (AMD EPYC)."]}}